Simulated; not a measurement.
{"formula": "BaSn2IF5", "space_group": "Pmma", "property": "electronic permittivity and Born charges", "method": {"name": "HSE06 perturbation theory, with the ions held, on the structure from r²SCAN", "program": "dft", "known_error": "In our tests of HSE06 on 19 crystals without moments, the electronic permittivity was typically 2% from the measured one, and at worst 35% too low."}, "notes": ["The indices and the reflectance, at normal incidence, hold well below the gap and above the vibrations, and the polarisability is by Clausius and Mossotti's relation. A single permittivity is a mean over directions, and the single index and the reflectance follow from the mean electronic permittivity. The principal indices are listed lowest first, and the birefringence is their spread.", "Tensors have x along a and y in the plane of a and b, and a Born tensor is that of the atom at its site's listed position, with a row for each direction of the field. An element's sites are numbered in the structure's order.", "The values leave out spin–orbit coupling.", "The remaining notes are on the crystal's structure and ground state.", "The gap of a halide in r²SCAN is typically 25 to 35% too narrow, by our tests.", "With spin–orbit coupling a gap in r²SCAN is usually too narrow, so it needn't be nearer the real one than the gap without."], "caution": "Some of these results are doubtful; see the notes after them.", "values": {"electronic_permittivity": 3.87, "refractive_index": 1.97, "principal_refractive_indices": [1.826, 2.016, 2.055], "birefringence": 0.229, "reflectance_below_the_gap": 0.106, "electronic_polarisability_Å3_per_formula_unit": 21.6, "electronic_permittivity_tensor": [[4.22, 0, 0], [0, 4.06, 0], [0, 0, 3.33]], "born_charges_e": [{"site": "Ba", "mean": 2.94, "tensor": [[2.49, 0, 0], [0, 2.76, 0], [0, 0, 3.58]]}, {"site": "Sn", "mean": 3.4, "tensor": [[3.46, 0, 0.33], [0, 3.75, 0], [0.06, 0, 2.98]]}, {"site": "I", "mean": -1.67, "tensor": [[-2.08, 0, 0], [0, -1.75, 0], [0, 0, -1.17]]}, {"site": "F1", "mean": -1.79, "tensor": [[-2.79, 0, 0], [0, -0.85, 0], [0, 0, -1.74]]}, {"site": "F2", "mean": -1.69, "tensor": [[-0.95, 0, -0.42], [0, -2.66, 0], [-0.31, 0, -1.45]]}, {"site": "F3", "mean": -1.45, "tensor": [[-1.32, 0, 0.82], [0, -1.17, 0], [0.78, 0, -1.87]]}]}, "structure": {"cell": {"a": 9.259, "b": 4.251, "c": 9.384}, "sites": [["Ba", "2e", 0.25, 0, 0.0307], ["Sn", "4j", 0.0386, 0.5, 0.7084], ["I", "2e", 0.25, 0, 0.4233], ["F", "2f", 0.25, 0.5, 0.8372], ["F", "4i", 0.0597, 0, 0.8096], ["F", "4j", 0.0975, 0.5, 0.1159]], "relaxed_in": "r²SCAN", "starting_structure": "a calculated one from the Open Quantum Materials Database"}, "ground_state": {"method": "r²SCAN", "program": "dft", "energy_above_hull_meV_per_atom": 0, "magnetic_order": "none"}, "notes_on_the_results": {"notes": ["Light that passes straight through the layers has indices of 2.016 and 2.055, which differ by 0.039.", "The structure's stability wasn't tested in HSE06. In r²SCAN a vibration at Γ is imaginary, at 49i cm⁻¹."]}, "run_times": {"this_property": ["HSE06 single point (18 atoms, 12 k-points): 10 s on 16 vCPUs (AMD EPYC).", "HSE06 DFPT permittivity and Born charges with their ground state (18 atoms, 12 k-points, further k-points of its own for the field's response): 2.2 min on 16 vCPUs (AMD EPYC).", "Together these used 37 vCPU-minutes."]}}